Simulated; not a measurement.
{"formula": "V2RhPt8", "space_group": "C2/m", "property": "Bader charges", "method": {"name": "r²SCAN, with Bader's analysis of the density", "program": "our DFT code", "known_error": "In our tests on over 100 crystals, our DFT code's and VASP's mean charges of an element differed by 0.01 e in the median, and by about 0.3 e at most, in perchlorates, where our DFT code's match a calculation with all the electrons."}, "notes": ["Sites are numbered by element in the order of the structure's list, and are given only where an element's atoms differ by 0.05 e or more.", "A Bader charge is not an oxidation state: in a salt it's usually smaller, and in an alloy it also counts how the atoms share the space.", "Our own script averages the atoms' charges, and gives any maximum of the density on a bond between two like atoms of a non-metal or metalloid to those atoms.", "Electrons between the atoms, as in an electride, count as an atom's unless the density has a maximum there.", "The values leave out spin–orbit coupling.", "The remaining notes are on the crystal's structure and ground state.", "r²SCAN can give a metal moments that are too large, or that the real one lacks, and can choose the wrong order."], "values": {"mean_charges_e": {"V": 1.38, "Rh": 0.21, "Pt": -0.37}, "charges_of_unlike_sites_e": {"Pt1": -0.43, "Pt2": -0.36, "Pt3": -0.46, "Pt4": -0.24}, "mean_basin_volumes_Å3": {"V": 8.9, "Rh": 13.9, "Pt": 16.3}}, "structure": {"cell": {"a": 14.013, "b": 3.882, "c": 6.202, "beta": 105.76}, "sites": [["V", "4i", 0.2751, 0, 0.3542], ["Rh", "2a", 0, 0, 0], ["Pt", "4i", 0.0981, 0, 0.4563], ["Pt", "4i", 0.182, 0, 0.9133], ["Pt", "4i", 0.3559, 0, 0.7962], ["Pt", "4i", 0.4517, 0, 0.2693]], "relaxed_in": "r²SCAN", "starting_structure": "a calculated one from the Alexandria database"}, "ground_state": {"method": "r²SCAN", "program": "our DFT code", "energy_above_hull_meV_per_atom": 45, "magnetic_order": "ferromagnetic"}, "run_times": {"this_property": ["Our DFT code, r²SCAN single point with Bader charges (11 atoms, 640 k-points, spin-polarised): 1.7 min on 16 vCPUs (Intel Xeon)."]}}